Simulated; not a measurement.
{"formula": "CsPb2Br5", "space_group": "I4/mcm", "property": "an insulator's band gap by Slater's half-occupation idea, a semilocal stand-in for GW", "method": {"name": "the DFT-1/2 method, starting from the crystal as relaxed in r²SCAN+rVV10", "program": "VASP 6.6.1; Quantum ESPRESSO 7.5 for the free atoms' tabulated potentials", "run_in": "PBEsol-1/2", "in_general": "Ferreira, Marques and Teles's method (2008) adds to PBEsol the change in an atom's potential on losing half an electron, cut off to give the widest gap. It is self-consistent, without spin–orbit coupling. Against Tran and Blaha's measured gaps (2017), ours average 0.3 eV too wide for 32 semiconductors (at worst 1.0), and too narrow for five wide-gap oxides (0.5), seven wide-gap halides (1.0), and copper(I) oxide and halides (0.9). Quantum ESPRESSO's atomic code gives that change in the potential, and VASP the levels. Our own scripts trim the change, add it to the PAW data, choose the shells and radii, and find the band edges.", "caveats": ["Its base functional and its rule for d shells were kept here partly because the alternatives overshot measured gaps further, and this crystal may have been among those compared."]}, "notes": ["In plain PBEsol, the valence top's projection on the atoms' orbitals is 80% Br p and 18% Pb s. Half an electron was taken from Br 4p."], "caution": "Some of these results are doubtful; see the notes after them.", "values": {"band_gap_in_PBEsol-1/2_in_eV": 4.35, "excess_of_the_least_direct_gap_over_the_band_gap_in_PBEsol-1/2_in_eV": 0.16}, "structure": {"cell": {"a": 8.452, "c": 14.983}, "sites": [["Cs", "4a", 0, 0, 0.25], ["Pb", "8h", 0.1653, 0.6653, 0], ["Br", "4c", 0, 0, 0], ["Br", "16l", 0.1527, 0.6527, 0.3691]], "relaxed_in": "r²SCAN+rVV10", "starting_structure": "a calculated one from the Materials Project"}, "notes_on_the_results": {"notes": ["Band gap in PBEsol-1/2, by VASP, on the structure that r²SCAN+rVV10 gave: 4.35 eV, indirect, from a point near k = (0.56, 0, 0.05) to the zone-boundary point k = (0, 0, 1). The least direct gap is 4.51 eV, at a point near k = (0.2, 0.2, 1). Here k is in the reciprocal axes of the conventional cell.", "The radius was scanned on a coarser k-mesh, where plain PBEsol gives a gap of 2.94 eV. With Br 4p's potential cut off at 1.58, 1.85 and 2.16 Å, the gap is 4.13, 4.34 and 4.26 eV, so 1.92 Å was taken, at the peak of a curve through those.", "With the correction, Pb 6s holds 24% of the top on that mesh, short of the quarter from which a shell is corrected. Correcting it too would give 4.53 eV there, in place of 4.35. That threshold is only a convention, and a like crystal may fall on its other side.", "With the correction, the projection is 75% Br p and 24% Pb s at the valence top, and 86% Pb p and 11% Br d at the conduction bottom. Spin–orbit coupling, which is left out, would lower a bottom of Pb p and narrow the gap.", "Band gap in r²SCAN+rVV10 itself, by our DFT code in the ground state: 3.40 eV, indirect, from a point near k = (0.53, 0, 0.02) to the zone-boundary point k = (0, 0, 1)."]}, "run_times": {"this_calculation": ["VASP, PBEsol-1/2 ground state and band-edge search, with the coarser runs that choose the correction (16 atoms, 16 k-points): 13 min on 16 vCPUs (AMD EPYC)."]}}